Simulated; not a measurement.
{"property": "core-level binding energies and their shifts (XPS)", "surface": "bare monoclinic HfO₂(-111)", "species": "The face's own top atoms, with nothing added.", "structure_from": "r²SCAN+rVV10 in our DFT code relaxed it.", "series": ["Core levels of bare oxides, changing the oxide", "Core levels of bare HfO₂, changing its form and face", "Core levels of monoclinic HfO₂(-111), changing how the surface is ended"], "slab": "The slab was cut from the bulk crystal, with 3 trilayers, of which the lowest is held. Its back is bare and relaxed. Here its cell has 72 O and 36 Hf in all, on 1.31 nm².", "definition": "A binding energy is the energy that takes one electron out of that atom's core shell, with the other electrons relaxed and the nuclei held, as in the main line of an X-ray photoelectron spectrum (XPS). It counts from the clean face's vacuum level, with the substrate's own lines held where they are on the clean face, as spectra are aligned in practice. A measured spectrum counts from the sample's Fermi level, and so lies several eV lower, so it's the distances between the lines here, the substrate's included, that compare with one. A shift is this line less the other, so that a positive one is a higher binding energy. Its initial-state part is the change in the depth of the shell's Kohn–Sham level without a hole, and its final-state part is the rest, which is negative where the hole is better screened. Satellites, multiplets and vibrations are left out.", "method": "Plane-wave PAW DFT in VASP 6.6.1, in r²SCAN, HSE06 and PBEsol, all on that one structure, with a cutoff of 450 eV, real-space projectors, Gaussian smearing of 0.05 eV, the Γ point, and the Coulomb kernel cut off across the vacuum. The PAW files are O and Hf_sv_GW. Each energy is the difference of two self-consistent total energies, with and without the hole (ΔSCF). The hole is spherical and has no spin, and the rest of the core is frozen. The runs have no spin. The electron leaves the slab. Our own classical correction turns the thin slab, with a hole in every cell, into a thick solid with one hole. It treats the hole as a charge in a layered dielectric (after Komsa and Pasquarello, Phys. Rev. Lett. 110, 095505, 2013), whose permittivity is the slab's own answer to a field in r²SCAN. With a hole the bands' fillings are held, with few or no empty bands, so VASP's warnings of too few bands and of their order are expected. The energy is minimised until a step gains under 3 meV, or for at most 16 steps (twice, if those still gain over 30), in PBEsol from the ground state's orbitals, and then in each other functional from the last one's. That aims at the state which grows out of the ground state, though where the hole pulls an empty level down, electrons can drift into it. Charges are Bader's, from critic2, and count the hole's own. They're only a rough guide to a shift, since a hole makes its atom's basin swell, and the border between two atoms of one element moves easily. A bond here is a distance within about 0.4 Å of the sum of two covalent radii.", "scale": "The calculation gives only differences, so each functional is made to match one measured line of each element, which no shift depends on: O 1s at 539.9 eV in H2O gas (as given by Ozaki et al., 2016); Hf 4f7/2 at 14.2 eV from the Fermi level in hafnium (as given by the X-Ray Data Booklet), with HSE06 made to match r²SCAN on HfCl4 gas instead. ", "known_errors": "Our lab check was on OH, water and small molecules on oxides, half of them on TiO₂. r²SCAN missed 14 measured shifts between two lines of one element in one sample by 0.30 eV on average, or 11% of their mean size (HSE06 by 0.31 eV and PBEsol by 0.29 eV), and by 1.1 at most, and had the right sign in 14 of the 14 of 0.2 eV or more. It missed 4 distances between lines of unlike elements by 0.34 eV on average, or 0.16% (HSE06 by 0.26 eV and PBEsol by 0.53 eV), and by 0.5 at most. That met our own marks. It had no case like this one, with such a species on this sort of substrate, so these values' errors may be larger. A transition metal's own line in a compound is less sure: r²SCAN missed 6 measured shifts of Ti, Cr, Fe and Co between gases by 0.45 eV on average, or 18% (HSE06 by 0.30 eV). The scale of Hf is set in a metallic crystal, and carries over to other materials less well. On such scales r²SCAN's binding energies of gases were off from measurements by -0.1 to +0.1 eV for Sn, -1.2 to -0.3 eV for Ti, -1.1 to -0.3 eV for Cr, +0.3 to +0.4 eV for Fe and +0.2 to +0.9 eV for Co (at most 0.3%), and no other element was tested. A distance between such a line and another element's has that error too, and shifts between like compounds should be surer. On the molecules by which we chose the PAW files, r²SCAN's shifts differed on average from those of all-electron PySCF, whose whole core relaxes, by 0.03 eV for O (2%; 8 molecules; 0.05 eV in the final-state part alone) and 0.04 eV for Hf (2%; 3 molecules; 0.25 eV in the final-state part alone). In tests on a few insulators and semiconductors, a line moved by 0.03 eV on average and 0.16 at most with the holes twice as far apart, at the same coverage (21 holes, in PBEsol); by 0.03 eV on average and 0.10 at most with a thicker slab (9 holes, in PBEsol); by 0.01 eV on average and 0.08 at most with a finer k-mesh (15 holes, in PBEsol); by 0.03 eV on average and 0.13 at most with a cutoff of 600 eV and exact projectors (9 holes, in r²SCAN). Between our thin slabs of one compound, the distance of the substrate's own lines from each other varies by up to about 0.4 eV (0.7 in SrTiO₃). A line also depends on its structure: bonds 0.02 Å shorter moved one molecule's Hf 4f by 0.22 eV.", "substrate": {"about": "Its own lines are of a hole on one atom near the clean slab's middle, which is only 4 Å under its outermost atoms, moved by their initial-state shifts to the mean of that element's atoms there.", "binding_energy_eV": {"Hf 4f7/2": {"r²SCAN": 21.57, "HSE06": 21.54, "PBEsol": 21.24}, "O 1s": {"r²SCAN": 535.48, "HSE06": 535.48, "PBEsol": 535.65}}, "standard_deviation_of_those_atoms'_levels_in_r²SCAN_eV": {"Hf": 0.1, "O": 0.33}, "electronic_permittivity_in_the_slab's_middle_in_r²SCAN": 4.6}, "lines": [{"line": "O 1s", "atom": "O1", "which_is": "O bonded to 2 Hf", "atoms_like_it_with_itself": 3, "bond_lengths_ang": {"Hf": [1.97, 1.97]}, "height_over_the_clean_face's_outermost_heavy_atom_ang": 0.0, "binding_energy_eV": {"r²SCAN": 534.35, "HSE06": 534.31, "PBEsol": 534.57}, "shifts": [{"from": "the substrate's own line", "eV": {"r²SCAN": -1.13, "HSE06": -1.18, "PBEsol": -1.08}, "initial-state_part_in_r²SCAN_eV": -1.24, "final-state_part_in_r²SCAN_eV": 0.11}], "in_r²SCAN": {"bader_charge_without_and_with_the_hole_e": [-1.2, -0.72], "correction_for_the_hole's_images_already_included_eV": 2.22}}, {"line": "Hf 4f7/2", "atom": "Hf2", "which_is": "Hf bonded to 6 O", "atoms_like_it_with_itself": 9, "bond_lengths_ang": {"O": [2.05, 2.09, 2.1, 2.11, 2.11, 2.13]}, "height_over_the_clean_face's_outermost_heavy_atom_ang": -1.4, "binding_energy_eV": {"r²SCAN": 21.67, "HSE06": 21.66, "PBEsol": 21.35}, "shifts": [{"from": "the substrate's own line", "eV": {"r²SCAN": 0.1, "HSE06": 0.12, "PBEsol": 0.11}, "initial-state_part_in_r²SCAN_eV": -0.03, "final-state_part_in_r²SCAN_eV": 0.13}], "in_r²SCAN": {"bader_charge_without_and_with_the_hole_e": [2.61, 2.74], "range_of_the_like_atoms'_initial-state_shifts_from_this_one_eV": [-0.19, 0.21], "correction_for_the_hole's_images_already_included_eV": 2.11}}, {"line": "O 1s", "atom": "O3", "which_is": "O bonded to 3 Hf", "atoms_like_it_with_itself": 6, "bond_lengths_ang": {"Hf": [2.07, 2.1, 2.26]}, "height_over_the_clean_face's_outermost_heavy_atom_ang": -0.5, "binding_energy_eV": {"r²SCAN": 535.17, "HSE06": 535.17, "PBEsol": 535.34}, "shifts": [{"from": "the substrate's own line", "eV": {"r²SCAN": -0.31, "HSE06": -0.32, "PBEsol": -0.31}, "initial-state_part_in_r²SCAN_eV": -0.42, "final-state_part_in_r²SCAN_eV": 0.11}], "in_r²SCAN": {"bader_charge_without_and_with_the_hole_e": [-1.32, -0.79], "range_of_the_like_atoms'_initial-state_shifts_from_this_one_eV": [0.0, 0.06], "correction_for_the_hole's_images_already_included_eV": 2.19}}, {"line": "Hf 4f7/2", "atom": "Hf4", "which_is": "Hf bonded to 7 O", "atoms_like_it_with_itself": 3, "bond_lengths_ang": {"O": "1.97 to 2.34"}, "height_over_the_clean_face's_outermost_heavy_atom_ang": -1.4, "binding_energy_eV": {"r²SCAN": 21.33, "HSE06": 21.3, "PBEsol": 21.02}, "shifts": [{"from": "the substrate's own line", "eV": {"r²SCAN": -0.23, "HSE06": -0.24, "PBEsol": -0.22}, "initial-state_part_in_r²SCAN_eV": -0.37, "final-state_part_in_r²SCAN_eV": 0.14}], "in_r²SCAN": {"bader_charge_without_and_with_the_hole_e": [2.62, 2.76], "correction_for_the_hole's_images_already_included_eV": 2.13}}, {"line": "O 1s", "atom": "O5", "which_is": "O bonded to 4 Hf", "atoms_like_it_with_itself": 6, "bond_lengths_ang": {"Hf": [2.1, 2.14, 2.24, 2.33]}, "height_over_the_clean_face's_outermost_heavy_atom_ang": -2.2, "binding_energy_eV": {"r²SCAN": 535.37, "HSE06": 535.37, "PBEsol": 535.54}, "shifts": [{"from": "the substrate's own line", "eV": {"r²SCAN": -0.12, "HSE06": -0.11, "PBEsol": -0.11}, "initial-state_part_in_r²SCAN_eV": -0.23, "final-state_part_in_r²SCAN_eV": 0.11}], "in_r²SCAN": {"bader_charge_without_and_with_the_hole_e": [-1.36, -0.83], "range_of_the_like_atoms'_initial-state_shifts_from_this_one_eV": [0.0, 0.34], "correction_for_the_hole's_images_already_included_eV": 2.08}}, {"line": "O 1s", "atom": "O6", "which_is": "O bonded to 3 Hf", "atoms_like_it_with_itself": 6, "bond_lengths_ang": {"Hf": [2.05, 2.11, 2.15]}, "height_over_the_clean_face's_outermost_heavy_atom_ang": -1.0, "binding_energy_eV": {"r²SCAN": 535.04, "HSE06": 535.03, "PBEsol": 535.23}, "shifts": [{"from": "the substrate's own line", "eV": {"r²SCAN": -0.44, "HSE06": -0.45, "PBEsol": -0.42}, "initial-state_part_in_r²SCAN_eV": -0.62, "final-state_part_in_r²SCAN_eV": 0.18}], "in_r²SCAN": {"bader_charge_without_and_with_the_hole_e": [-1.31, -0.79], "range_of_the_like_atoms'_initial-state_shifts_from_this_one_eV": [0.0, 0.24], "correction_for_the_hole's_images_already_included_eV": 2.16}}, {"line": "O 1s", "atom": "O7", "which_is": "O bonded to 3 Hf", "atoms_like_it_with_itself": 3, "bond_lengths_ang": {"Hf": [1.99, 2.07, 2.19]}, "height_over_the_clean_face's_outermost_heavy_atom_ang": -2.5, "binding_energy_eV": {"r²SCAN": 535.28, "HSE06": 535.25, "PBEsol": 535.46}, "shifts": [{"from": "the substrate's own line", "eV": {"r²SCAN": -0.21, "HSE06": -0.24, "PBEsol": -0.2}, "initial-state_part_in_r²SCAN_eV": -0.3, "final-state_part_in_r²SCAN_eV": 0.09}], "in_r²SCAN": {"bader_charge_without_and_with_the_hole_e": [-1.29, -0.79], "correction_for_the_hole's_images_already_included_eV": 2.07}}], "agreement_of_the_functionals": {"shifts_whose_sign_they_agree_on": 6, "shifts_whose_sign_they_disagree_on": 0, "other_shifts_within_0.1_eV_of_zero_in_one_or_more": 1, "their_mean_span": "0.03 eV, or 9% of the shifts' mean size"}, "structure": {"about": "In Å, with z along the outward normal. The atoms with lines are numbered, and the slab's nearest atoms follow.", "cell_ang": [[11.87, 0.0, 0.0], [-4.945, 11.033, 0.0], [0.0, 0.0, 19.0]], "atoms": ["O1 0.00 0.00 0.00", "Hf2 1.01 -4.28 -1.45", "O3 2.94 -0.92 -0.45", "Hf4 6.69 -4.50 -1.42", "O5 2.23 -2.71 -2.15", "O6 5.37 -1.13 -0.95", "O7 10.62 -7.25 -2.49", "Hf 1.08 -0.82 -1.42", "Hf -1.52 0.87 -0.90", "O 5.60 -3.68 0.00", "Hf 9.69 -6.49 -0.90", "Hf 7.28 -0.60 -1.45", "O -0.90 -4.81 -0.95", "Hf 10.60 -7.72 -4.50", "O 5.49 -6.17 -1.13", "Hf 4.13 0.62 -1.16", "O 0.63 -4.36 -3.50", "O 8.54 -4.60 -0.45", "O 1.44 -6.28 -1.94", "Hf 4.09 -2.81 -0.90", "O 2.88 -4.68 -0.55", "O -0.11 -2.49 -1.13", "Hf 1.95 -2.74 -4.27", "O 5.01 -3.57 -2.49", "Hf 12.29 -8.18 -1.42", "O 7.70 -2.60 -1.94", "O 7.83 -6.39 -2.15", "O 7.04 -4.44 -3.73", "O 11.10 -9.85 -1.13", "O 12.64 -8.12 -3.73", "O -0.59 0.11 -2.49"]}, "run_times": ["the ground state of a slab in VASP, in PBEsol and then r²SCAN and then HSE06, with its answer to a field (108 atoms): 3,176 s on 16 vCPUs (Intel Xeon).", "a core hole of a slab in VASP, in PBEsol and then r²SCAN and then HSE06, 9 runs (108 atoms): 1,345 to 3,234 s each on 16 vCPUs (AMD EPYC, Intel Xeon)."]}